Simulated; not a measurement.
{"formula": "C5H2N4", "space_group": "Pca2_1", "property": "Bader charges", "method": {"name": "r²SCAN+rVV10, with Bader's analysis of the density", "program": "our DFT code", "known_error": "In our tests on over 100 crystals, our DFT code's and VASP's mean charges of an element differed by 0.01 e in the median, and by about 0.3 e at most, in perchlorates, where our DFT code's match a calculation with all the electrons."}, "notes": ["Sites are numbered by element in the order of the structure's list, and are given only where an element's atoms differ by 0.05 e or more.", "A Bader charge is not an oxidation state: in a salt it's usually smaller, and in an alloy it also counts how the atoms share the space.", "Our own script averages the atoms' charges, and gives any maximum of the density on a bond between two like atoms of a non-metal or metalloid to those atoms.", "The remaining notes are on the crystal's structure and ground state.", "In a crystal of molecules, the gap in r²SCAN+rVV10 was typically 35 to 45% narrower than by G₀W₀ in our tests."], "structure": {"cell": {"a": 13.097, "b": 5.719, "c": 6.873}, "sites": [["C", "4a", 0.0067, 0.0107, -0.0044], ["C", "4a", 0.0768, 0.4102, 0.1723], ["C", "4a", 0.1124, 0.0532, 0], ["C", "4a", 0.1509, 0.2513, 0.0931], ["C", "4a", 0.1745, 0.8849, 0.9091], ["H", "4a", 0.1947, 0.198, 0.5658], ["H", "4a", 0.2336, 0.4604, 0.6807], ["N", "4a", 0.0149, 0.5313, 0.2363], ["N", "4a", 0.0796, 0.0314, 0.4911], ["N", "4a", 0.2214, 0.7428, 0.829], ["N", "4a", 0.2481, 0.3049, 0.1162]], "relaxed_in": "r²SCAN+rVV10", "starting_structure": "a measured one from the Crystallography Open Database"}, "values": {"mean_charges_e": {"C": 0.8, "H": 0.53, "N": -1.27}, "charges_of_unlike_sites_e": {"C1": 0.98, "C2": 0.99, "C3": 0.28, "C4": 0.79, "C5": 0.97, "N1": -1.19, "N2": -1.3, "N3": -1.28, "N4": -1.3}, "mean_basin_volumes_Å3": {"C": 8.8, "H": 2.4, "N": 19.7}}, "ground_state": {"method": "r²SCAN+rVV10", "program": "our DFT code", "energy_above_hull_meV_per_atom": 398, "magnetic_order": "none"}, "notes_on_the_results": {"notes": ["The remaining notes are on the crystal's structure and ground state.", "Its volume ends 6% smaller than in the measured structure from which it began. The calculation leaves out thermal and zero-point expansion."]}, "run_times": {"this_property": ["Our DFT code, r²SCAN+rVV10 single point with Bader charges (44 atoms, 80 k-points): 22 s on 16 vCPUs (Intel Xeon)."]}}